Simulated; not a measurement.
{"series": "Cl atoms in place of O in amorphous In–Ga–Zn oxide (In:Ga:Zn = 5:1:3)", "what_changes": "the site, named by the metals about the O that was taken out", "about": "These values are gathered from the members' own records, and the series may have further members that aren't given here. A pair of members is compared in the methods that have both. The methods disagree on it if two put it in opposite orders, each by more than any stated margin, and it's otherwise too close to tell if one is within that margin. Signs are counted likewise. A percentage is null where the mean size is within the margin. Agreement between methods doesn't show that they're right.", "quantities": [{"quantity": "the formation energy at charge +1, in eV", "methods_and_checks": ["Plane-wave PAW DFT in our DFT code, in periodic amorphous cells of about 72 metal atoms that a learned potential quenched and r²SCAN relaxed. r²SCAN found the structures, and the hybrids are single points there. DD-PBE0 has 1/ε∞ of exact exchange, and HISS is a double range-separated hybrid. Each site is an O that was chosen at random, apart from its cell's others. \"HSE06, relaxed\" is no single point, but has each structure converged again in HSE06. At each charge DFT relaxed starting structures about the site. Where a first round of those gave a form of the wanted sort, with an even number of electrons, a learned potential proposed more. The lowest form of that sort was taken, which needn't be the lowest in the cell. Where hops were searched, it then settled, step by step, into any lower minimum that it reaches with its charge kept, either over less than 0.2 eV or, if that minimum is no hop away, by a way no higher than its lowest hop. The film wasn't annealed about it. At +1 it's the ion Cl⁻ at the chosen O's site, or within 2.5 Å of it. At −1, r²SCAN searched for a form that traps two further electrons on metals, of which one lies within 4.2 Å of that site or of the ion. Where there is none, or the level (+1/−1) lies over the conduction edge, it's a shallow donor as far as this search shows, and any such trap is at most metastable. Its starts had the ion at or beside its site, so that form and level are for an ion that has had no time to diffuse away. Parting into a neutral vacancy and a distant ion is often lower, and is estimated apart, where both were calculated. That adds the vacancy's formation energy to that of the added ion that is its cell's lowest in r²SCAN, with no interaction or barrier. Charge 0 wasn't searched, since all three traps of one electron that we tested gave it to the band in a larger cell. A formation energy has the Fermi level at the same method's conduction edge, counts Cl from ½Cl₂ and O from ½O₂ at rest, and has Kumagai and Oba's correction for a charge's images. A level (q/q′) is the Fermi level at which those charges' lowest forms tie. Unless they say otherwise, levels are counted from the same method's conduction edge in the perfect cell, with its atoms at rest, so a positive one is in the band. The valence edge is that cell's highest filled level, and a level under it means that the holes would rather be in the band. Two charges' forms may lie at different places, and what is calculated from both then includes the energy of that move. A site that has no such form, as one that traps nothing, has no value. At 30 sites of ten such defects in three compositions, r²SCAN's search was repeated with up to twice the starts and other random shakes. Of their 55 forms, 51 kept their energy within 0.05 eV. The other four differed by 0.3 to 0.5 eV (20 to 35% of r²SCAN's mean gap), two each way, so a search can miss a lower form. The two that fell were among the five traps beside F or Cl, so the level (+1/−1) may well be too high, there by 0.15 eV. In cells four times as large, relaxed again in r²SCAN at the lower cutoff and with no new search, 55 formation energies moved by 0.13 eV, and 39 levels by 0.12 (root mean squares; both about 9% of that gap). Those of charged added O, of two holes and of two trapped electrons moved by up to 0.5. At the same structures, 16 r²SCAN levels differed in VASP by 0.04 eV, and 47 formation energies by 0.08 (root mean squares; 3 and 6% of that gap). At 15 sites this defect's formation energy at +1 was higher there, by 0.13 eV (9%) on average, for a reason that we haven't traced. From each method's conduction edge, 27 two-electron levels of added O, and of N, F or Cl in an O's place, lay on average 0.60 eV higher in r²SCAN than in the RPA with G₀W₀'s edge, and 0.42 higher in HSE06 (20 and 14% of G₀W₀'s gap). DD-PBE0's and HISS's differed from the RPA's by 2 and 4% of it (root mean squares). No energy or level of this defect in an amorphous film was compared with a measurement, so those and their trends with composition are unchecked. In crystals, the enthalpies of making ZnCl₂, GaCl₃ and InCl₃ from their metals' oxides and Cl₂, with O₂ given off, were compared with measured ones, at 298 K and with r²SCAN's harmonic modes. HSE06's were 0.06 eV off for each Cl (a root mean square; 25% of these small enthalpies), within our bar of 0.2 eV, r²SCAN's 28%, DD-PBE0's 24% and HISS's 9%. HSE06's changes between metals were off by 12% of the measured changes, within our bar of 50%. None has dispersion, which would lower these open crystals, so errors may cancel there. HSE06's gap of amorphous InGaZnO₄ is 21% under measured ones, and DD-PBE0's and HISS's are 8 to 9% over."], "members": [{"member": "cell 1, site 163 (In2Zn)", "note": "Its own metals are In3Zn2. r²SCAN found no trap for further electrons at it. A form of it settled lower while its hops were searched.", "r²SCAN": 0.47, "HSE06": 0.67, "DD-PBE0": 0.98, "HISS": 1.01, "HSE06, relaxed": 0.71}, {"member": "cell 2, site 94 (In3Zn)", "note": "Its own metals are In2Zn. r²SCAN found no trap for further electrons at it.", "r²SCAN": 0.11, "HSE06": 0.32, "DD-PBE0": 0.63, "HISS": 0.64, "HSE06, relaxed": 0.37}, {"member": "cell 3, site 164 (In3Ga)", "r²SCAN": 2.4, "HSE06": 2.67, "DD-PBE0": 2.99, "HISS": 3.21, "HSE06, relaxed": 2.72}, {"member": "cell 4, site 110 (In3Zn)", "note": "r²SCAN found no trap for further electrons at it. A form of it settled lower while its hops were searched.", "r²SCAN": 0.94, "HSE06": 1.18, "DD-PBE0": 1.5, "HISS": 1.52, "HSE06, relaxed": 1.21}, {"member": "cell 5, site 83 (InGaZn)", "r²SCAN": 1.62, "HSE06": 1.95, "DD-PBE0": 2.26, "HISS": 2.44, "HSE06, relaxed": 1.99}, {"member": "cell 6, site 143 (In2Zn2)", "note": "Its own metals are In2Zn. A form of it settled lower while its hops were searched.", "r²SCAN": 0.87, "HSE06": 1.07, "DD-PBE0": 1.38, "HISS": 1.45, "HSE06, relaxed": 1.11}], "agreement": {"margin": 0.05, "all methods": {"on_each_member's_sign": {"agree": 6, "disagree": 0}, "on_each_pair's_order": {"agree": 15, "disagree": 0}}, "HSE06 against r²SCAN": {"on_each_member's_sign": {"agree": 6, "disagree": 0}, "on_each_pair's_order": {"agree": 15, "disagree": 0}, "mean_difference": 0.242, "mean_absolute_difference_as_percent_of_the_mean_size": 22.6, "mean_absolute_difference_in_changes_between_members_as_percent_of_their_mean_size": 5.9}, "DD-PBE0 against r²SCAN": {"on_each_member's_sign": {"agree": 6, "disagree": 0}, "on_each_pair's_order": {"agree": 15, "disagree": 0}, "mean_difference": 0.555, "mean_absolute_difference_as_percent_of_the_mean_size": 52.0, "mean_absolute_difference_in_changes_between_members_as_percent_of_their_mean_size": 6.2}, "HISS against r²SCAN": {"on_each_member's_sign": {"agree": 6, "disagree": 0}, "on_each_pair's_order": {"agree": 15, "disagree": 0}, "mean_difference": 0.643, "mean_absolute_difference_as_percent_of_the_mean_size": 60.2, "mean_absolute_difference_in_changes_between_members_as_percent_of_their_mean_size": 15.1}, "HSE06, relaxed against r²SCAN": {"on_each_member's_sign": {"agree": 6, "disagree": 0}, "on_each_pair's_order": {"agree": 15, "disagree": 0}, "mean_difference": 0.283, "mean_absolute_difference_as_percent_of_the_mean_size": 26.5, "mean_absolute_difference_in_changes_between_members_as_percent_of_their_mean_size": 6.0}}}, {"quantity": "the Fermi level at which the ion at charge +1 would take two electrons and part into a neutral vacancy and a distant ion, from the conduction edge, in eV", "methods_and_checks": ["Plane-wave PAW DFT in our DFT code, in periodic amorphous cells of about 72 metal atoms that a learned potential quenched and r²SCAN relaxed. r²SCAN found the structures, and the hybrids are single points there. DD-PBE0 has 1/ε∞ of exact exchange, and HISS is a double range-separated hybrid. Each site is an O that was chosen at random, apart from its cell's others. \"HSE06, relaxed\" is no single point, but has each structure converged again in HSE06. At each charge DFT relaxed starting structures about the site. Where a first round of those gave a form of the wanted sort, with an even number of electrons, a learned potential proposed more. The lowest form of that sort was taken, which needn't be the lowest in the cell. Where hops were searched, it then settled, step by step, into any lower minimum that it reaches with its charge kept, either over less than 0.2 eV or, if that minimum is no hop away, by a way no higher than its lowest hop. The film wasn't annealed about it. At +1 it's the ion Cl⁻ at the chosen O's site, or within 2.5 Å of it. At −1, r²SCAN searched for a form that traps two further electrons on metals, of which one lies within 4.2 Å of that site or of the ion. Where there is none, or the level (+1/−1) lies over the conduction edge, it's a shallow donor as far as this search shows, and any such trap is at most metastable. Its starts had the ion at or beside its site, so that form and level are for an ion that has had no time to diffuse away. Parting into a neutral vacancy and a distant ion is often lower, and is estimated apart, where both were calculated. That adds the vacancy's formation energy to that of the added ion that is its cell's lowest in r²SCAN, with no interaction or barrier. Charge 0 wasn't searched, since all three traps of one electron that we tested gave it to the band in a larger cell. A formation energy has the Fermi level at the same method's conduction edge, counts Cl from ½Cl₂ and O from ½O₂ at rest, and has Kumagai and Oba's correction for a charge's images. A level (q/q′) is the Fermi level at which those charges' lowest forms tie. Unless they say otherwise, levels are counted from the same method's conduction edge in the perfect cell, with its atoms at rest, so a positive one is in the band. The valence edge is that cell's highest filled level, and a level under it means that the holes would rather be in the band. Two charges' forms may lie at different places, and what is calculated from both then includes the energy of that move. A site that has no such form, as one that traps nothing, has no value. At 30 sites of ten such defects in three compositions, r²SCAN's search was repeated with up to twice the starts and other random shakes. Of their 55 forms, 51 kept their energy within 0.05 eV. The other four differed by 0.3 to 0.5 eV (20 to 35% of r²SCAN's mean gap), two each way, so a search can miss a lower form. The two that fell were among the five traps beside F or Cl, so the level (+1/−1) may well be too high, there by 0.15 eV. In cells four times as large, relaxed again in r²SCAN at the lower cutoff and with no new search, 55 formation energies moved by 0.13 eV, and 39 levels by 0.12 (root mean squares; both about 9% of that gap). Those of charged added O, of two holes and of two trapped electrons moved by up to 0.5. At the same structures, 16 r²SCAN levels differed in VASP by 0.04 eV, and 47 formation energies by 0.08 (root mean squares; 3 and 6% of that gap). At 15 sites this defect's formation energy at +1 was higher there, by 0.13 eV (9%) on average, for a reason that we haven't traced. From each method's conduction edge, 27 two-electron levels of added O, and of N, F or Cl in an O's place, lay on average 0.60 eV higher in r²SCAN than in the RPA with G₀W₀'s edge, and 0.42 higher in HSE06 (20 and 14% of G₀W₀'s gap). DD-PBE0's and HISS's differed from the RPA's by 2 and 4% of it (root mean squares). No energy or level of this defect in an amorphous film was compared with a measurement, so those and their trends with composition are unchecked. In crystals, the enthalpies of making ZnCl₂, GaCl₃ and InCl₃ from their metals' oxides and Cl₂, with O₂ given off, were compared with measured ones, at 298 K and with r²SCAN's harmonic modes. HSE06's were 0.06 eV off for each Cl (a root mean square; 25% of these small enthalpies), within our bar of 0.2 eV, r²SCAN's 28%, DD-PBE0's 24% and HISS's 9%. HSE06's changes between metals were off by 12% of the measured changes, within our bar of 50%. None has dispersion, which would lower these open crystals, so errors may cancel there. HSE06's gap of amorphous InGaZnO₄ is 21% under measured ones, and DD-PBE0's and HISS's are 8 to 9% over."], "members": [{"member": "cell 1, site 163 (In2Zn)", "note": "A form of it settled lower while its hops were searched.", "r²SCAN": 0.94, "HSE06": 0.83, "DD-PBE0": 0.51, "HISS": 0.6, "HSE06, relaxed": 0.8}, {"member": "cell 3, site 164 (In3Ga)", "note": "The bare vacancy is shallow in r²SCAN.", "r²SCAN": 0.65, "HSE06": 0.46, "DD-PBE0": 0.14, "HISS": 0.13, "HSE06, relaxed": 0.42}, {"member": "cell 4, site 110 (In3Zn)", "note": "A form of it settled lower while its hops were searched.", "HSE06": 0.95, "DD-PBE0": 0.63, "HISS": 0.7, "HSE06, relaxed": 0.91}, {"member": "cell 5, site 83 (InGaZn)", "r²SCAN": 0.3, "HSE06": 0.08, "DD-PBE0": -0.24, "HISS": -0.33}]}, {"quantity": "the energy of filling the same site's vacancy from ½Cl₂, from charge 0 to +1, with electrons at the conduction edge, in eV", "methods_and_checks": ["Plane-wave PAW DFT in our DFT code, in periodic amorphous cells of about 72 metal atoms that a learned potential quenched and r²SCAN relaxed. r²SCAN found the structures, and the hybrids are single points there. DD-PBE0 has 1/ε∞ of exact exchange, and HISS is a double range-separated hybrid. Each site is an O that was chosen at random, apart from its cell's others. \"HSE06, relaxed\" is no single point, but has each structure converged again in HSE06. At each charge DFT relaxed starting structures about the site. Where a first round of those gave a form of the wanted sort, with an even number of electrons, a learned potential proposed more. The lowest form of that sort was taken, which needn't be the lowest in the cell. Where hops were searched, it then settled, step by step, into any lower minimum that it reaches with its charge kept, either over less than 0.2 eV or, if that minimum is no hop away, by a way no higher than its lowest hop. The film wasn't annealed about it. At +1 it's the ion Cl⁻ at the chosen O's site, or within 2.5 Å of it. At −1, r²SCAN searched for a form that traps two further electrons on metals, of which one lies within 4.2 Å of that site or of the ion. Where there is none, or the level (+1/−1) lies over the conduction edge, it's a shallow donor as far as this search shows, and any such trap is at most metastable. Its starts had the ion at or beside its site, so that form and level are for an ion that has had no time to diffuse away. Parting into a neutral vacancy and a distant ion is often lower, and is estimated apart, where both were calculated. That adds the vacancy's formation energy to that of the added ion that is its cell's lowest in r²SCAN, with no interaction or barrier. Charge 0 wasn't searched, since all three traps of one electron that we tested gave it to the band in a larger cell. A formation energy has the Fermi level at the same method's conduction edge, counts Cl from ½Cl₂ and O from ½O₂ at rest, and has Kumagai and Oba's correction for a charge's images. A level (q/q′) is the Fermi level at which those charges' lowest forms tie. Unless they say otherwise, levels are counted from the same method's conduction edge in the perfect cell, with its atoms at rest, so a positive one is in the band. The valence edge is that cell's highest filled level, and a level under it means that the holes would rather be in the band. Two charges' forms may lie at different places, and what is calculated from both then includes the energy of that move. A site that has no such form, as one that traps nothing, has no value. At 30 sites of ten such defects in three compositions, r²SCAN's search was repeated with up to twice the starts and other random shakes. Of their 55 forms, 51 kept their energy within 0.05 eV. The other four differed by 0.3 to 0.5 eV (20 to 35% of r²SCAN's mean gap), two each way, so a search can miss a lower form. The two that fell were among the five traps beside F or Cl, so the level (+1/−1) may well be too high, there by 0.15 eV. In cells four times as large, relaxed again in r²SCAN at the lower cutoff and with no new search, 55 formation energies moved by 0.13 eV, and 39 levels by 0.12 (root mean squares; both about 9% of that gap). Those of charged added O, of two holes and of two trapped electrons moved by up to 0.5. At the same structures, 16 r²SCAN levels differed in VASP by 0.04 eV, and 47 formation energies by 0.08 (root mean squares; 3 and 6% of that gap). At 15 sites this defect's formation energy at +1 was higher there, by 0.13 eV (9%) on average, for a reason that we haven't traced. From each method's conduction edge, 27 two-electron levels of added O, and of N, F or Cl in an O's place, lay on average 0.60 eV higher in r²SCAN than in the RPA with G₀W₀'s edge, and 0.42 higher in HSE06 (20 and 14% of G₀W₀'s gap). DD-PBE0's and HISS's differed from the RPA's by 2 and 4% of it (root mean squares). No energy or level of this defect in an amorphous film was compared with a measurement, so those and their trends with composition are unchecked. In crystals, the enthalpies of making ZnCl₂, GaCl₃ and InCl₃ from their metals' oxides and Cl₂, with O₂ given off, were compared with measured ones, at 298 K and with r²SCAN's harmonic modes. HSE06's were 0.06 eV off for each Cl (a root mean square; 25% of these small enthalpies), within our bar of 0.2 eV, r²SCAN's 28%, DD-PBE0's 24% and HISS's 9%. HSE06's changes between metals were off by 12% of the measured changes, within our bar of 50%. None has dispersion, which would lower these open crystals, so errors may cancel there. HSE06's gap of amorphous InGaZnO₄ is 21% under measured ones, and DD-PBE0's and HISS's are 8 to 9% over."], "members": [{"member": "cell 1, site 163 (In2Zn)", "r²SCAN": -2.52, "HSE06": -2.09, "DD-PBE0": -1.8, "HISS": -2.2, "HSE06, relaxed": -2.06}, {"member": "cell 3, site 164 (In3Ga)", "note": "The bare vacancy is shallow in r²SCAN.", "r²SCAN": -1.19, "HSE06": -0.68, "DD-PBE0": -0.4, "HISS": -0.63, "HSE06, relaxed": -0.63}, {"member": "cell 4, site 110 (In3Zn)", "r²SCAN": -2.58, "HSE06": -2.04, "DD-PBE0": -1.75, "HISS": -2.05, "HSE06, relaxed": -2.02}, {"member": "cell 5, site 83 (InGaZn)", "r²SCAN": -1.79, "HSE06": -1.28, "DD-PBE0": -0.99, "HISS": -1.22, "HSE06, relaxed": -1.22}], "agreement": {"margin": 0.05, "all methods": {"on_each_member's_sign": {"agree": 4, "disagree": 0}, "on_each_pair's_order": {"agree": 5, "disagree": 1}}, "HSE06 against r²SCAN": {"on_each_member's_sign": {"agree": 4, "disagree": 0}, "on_each_pair's_order": {"agree": 5, "disagree": 0, "too_close_to_tell": 1}, "mean_difference": 0.498, "mean_absolute_difference_as_percent_of_the_mean_size": 24.6, "mean_absolute_difference_in_changes_between_members_as_percent_of_their_mean_size": 6.7}, "DD-PBE0 against r²SCAN": {"on_each_member's_sign": {"agree": 4, "disagree": 0}, "on_each_pair's_order": {"agree": 5, "disagree": 0, "too_close_to_tell": 1}, "mean_difference": 0.785, "mean_absolute_difference_as_percent_of_the_mean_size": 38.9, "mean_absolute_difference_in_changes_between_members_as_percent_of_their_mean_size": 6.9}, "HISS against r²SCAN": {"on_each_member's_sign": {"agree": 4, "disagree": 0}, "on_each_pair's_order": {"agree": 5, "disagree": 1}, "mean_difference": 0.495, "mean_absolute_difference_as_percent_of_the_mean_size": 24.5, "mean_absolute_difference_in_changes_between_members_as_percent_of_their_mean_size": 15.9}, "HSE06, relaxed against r²SCAN": {"on_each_member's_sign": {"agree": 4, "disagree": 0}, "on_each_pair's_order": {"agree": 5, "disagree": 0, "too_close_to_tell": 1}, "mean_difference": 0.537, "mean_absolute_difference_as_percent_of_the_mean_size": 26.6, "mean_absolute_difference_in_changes_between_members_as_percent_of_their_mean_size": 6.7}}}, {"quantity": "the energy of filling the same site's vacancy from ½Cl₂, from charge +2 to +1, with electrons at the conduction edge, in eV", "methods_and_checks": ["Plane-wave PAW DFT in our DFT code, in periodic amorphous cells of about 72 metal atoms that a learned potential quenched and r²SCAN relaxed. r²SCAN found the structures, and the hybrids are single points there. DD-PBE0 has 1/ε∞ of exact exchange, and HISS is a double range-separated hybrid. Each site is an O that was chosen at random, apart from its cell's others. \"HSE06, relaxed\" is no single point, but has each structure converged again in HSE06. At each charge DFT relaxed starting structures about the site. Where a first round of those gave a form of the wanted sort, with an even number of electrons, a learned potential proposed more. The lowest form of that sort was taken, which needn't be the lowest in the cell. Where hops were searched, it then settled, step by step, into any lower minimum that it reaches with its charge kept, either over less than 0.2 eV or, if that minimum is no hop away, by a way no higher than its lowest hop. The film wasn't annealed about it. At +1 it's the ion Cl⁻ at the chosen O's site, or within 2.5 Å of it. At −1, r²SCAN searched for a form that traps two further electrons on metals, of which one lies within 4.2 Å of that site or of the ion. Where there is none, or the level (+1/−1) lies over the conduction edge, it's a shallow donor as far as this search shows, and any such trap is at most metastable. Its starts had the ion at or beside its site, so that form and level are for an ion that has had no time to diffuse away. Parting into a neutral vacancy and a distant ion is often lower, and is estimated apart, where both were calculated. That adds the vacancy's formation energy to that of the added ion that is its cell's lowest in r²SCAN, with no interaction or barrier. Charge 0 wasn't searched, since all three traps of one electron that we tested gave it to the band in a larger cell. A formation energy has the Fermi level at the same method's conduction edge, counts Cl from ½Cl₂ and O from ½O₂ at rest, and has Kumagai and Oba's correction for a charge's images. A level (q/q′) is the Fermi level at which those charges' lowest forms tie. Unless they say otherwise, levels are counted from the same method's conduction edge in the perfect cell, with its atoms at rest, so a positive one is in the band. The valence edge is that cell's highest filled level, and a level under it means that the holes would rather be in the band. Two charges' forms may lie at different places, and what is calculated from both then includes the energy of that move. A site that has no such form, as one that traps nothing, has no value. At 30 sites of ten such defects in three compositions, r²SCAN's search was repeated with up to twice the starts and other random shakes. Of their 55 forms, 51 kept their energy within 0.05 eV. The other four differed by 0.3 to 0.5 eV (20 to 35% of r²SCAN's mean gap), two each way, so a search can miss a lower form. The two that fell were among the five traps beside F or Cl, so the level (+1/−1) may well be too high, there by 0.15 eV. In cells four times as large, relaxed again in r²SCAN at the lower cutoff and with no new search, 55 formation energies moved by 0.13 eV, and 39 levels by 0.12 (root mean squares; both about 9% of that gap). Those of charged added O, of two holes and of two trapped electrons moved by up to 0.5. At the same structures, 16 r²SCAN levels differed in VASP by 0.04 eV, and 47 formation energies by 0.08 (root mean squares; 3 and 6% of that gap). At 15 sites this defect's formation energy at +1 was higher there, by 0.13 eV (9%) on average, for a reason that we haven't traced. From each method's conduction edge, 27 two-electron levels of added O, and of N, F or Cl in an O's place, lay on average 0.60 eV higher in r²SCAN than in the RPA with G₀W₀'s edge, and 0.42 higher in HSE06 (20 and 14% of G₀W₀'s gap). DD-PBE0's and HISS's differed from the RPA's by 2 and 4% of it (root mean squares). No energy or level of this defect in an amorphous film was compared with a measurement, so those and their trends with composition are unchecked. In crystals, the enthalpies of making ZnCl₂, GaCl₃ and InCl₃ from their metals' oxides and Cl₂, with O₂ given off, were compared with measured ones, at 298 K and with r²SCAN's harmonic modes. HSE06's were 0.06 eV off for each Cl (a root mean square; 25% of these small enthalpies), within our bar of 0.2 eV, r²SCAN's 28%, DD-PBE0's 24% and HISS's 9%. HSE06's changes between metals were off by 12% of the measured changes, within our bar of 50%. None has dispersion, which would lower these open crystals, so errors may cancel there. HSE06's gap of amorphous InGaZnO₄ is 21% under measured ones, and DD-PBE0's and HISS's are 8 to 9% over."], "members": [{"member": "cell 1, site 163 (In2Zn)", "r²SCAN": -2.07, "HSE06": -2.13, "DD-PBE0": -2.49, "HISS": -3.03, "HSE06, relaxed": -2.14}, {"member": "cell 3, site 164 (In3Ga)", "r²SCAN": 0.1, "HSE06": 0.2, "DD-PBE0": -0.15, "HISS": -0.39, "HSE06, relaxed": 0.16}, {"member": "cell 4, site 110 (In3Zn)", "r²SCAN": -1.56, "HSE06": -1.6, "DD-PBE0": -1.97, "HISS": -2.5, "HSE06, relaxed": -1.6}, {"member": "cell 5, site 83 (InGaZn)", "r²SCAN": -0.72, "HSE06": -0.58, "DD-PBE0": -0.94, "HISS": -1.22, "HSE06, relaxed": -0.67}], "agreement": {"margin": 0.05, "all methods": {"on_each_member's_sign": {"agree": 3, "disagree": 1}, "on_each_pair's_order": {"agree": 6, "disagree": 0}}, "HSE06 against r²SCAN": {"on_each_member's_sign": {"agree": 4, "disagree": 0}, "on_each_pair's_order": {"agree": 6, "disagree": 0}, "mean_difference": 0.035, "mean_absolute_difference_as_percent_of_the_mean_size": 7.6, "mean_absolute_difference_in_changes_between_members_as_percent_of_their_mean_size": 10.1}, "DD-PBE0 against r²SCAN": {"on_each_member's_sign": {"agree": 3, "disagree": 1}, "on_each_pair's_order": {"agree": 6, "disagree": 0}, "mean_difference": -0.325, "mean_absolute_difference_as_percent_of_the_mean_size": 29.2, "mean_absolute_difference_in_changes_between_members_as_percent_of_their_mean_size": 10.3}, "HISS against r²SCAN": {"on_each_member's_sign": {"agree": 3, "disagree": 1}, "on_each_pair's_order": {"agree": 6, "disagree": 0}, "mean_difference": -0.722, "mean_absolute_difference_as_percent_of_the_mean_size": 64.9, "mean_absolute_difference_in_changes_between_members_as_percent_of_their_mean_size": 25.2}, "HSE06, relaxed against r²SCAN": {"on_each_member's_sign": {"agree": 4, "disagree": 0}, "on_each_pair's_order": {"agree": 6, "disagree": 0}, "mean_difference": 0.0, "mean_absolute_difference_as_percent_of_the_mean_size": 4.9, "mean_absolute_difference_in_changes_between_members_as_percent_of_their_mean_size": 6.5}}}, {"quantity": "the level (+1/−1) from the conduction edge, in eV", "methods_and_checks": ["Plane-wave PAW DFT in our DFT code, in periodic amorphous cells of about 72 metal atoms that a learned potential quenched and r²SCAN relaxed. r²SCAN found the structures, and the hybrids are single points there. DD-PBE0 has 1/ε∞ of exact exchange, and HISS is a double range-separated hybrid. Each site is an O that was chosen at random, apart from its cell's others. \"HSE06, relaxed\" is no single point, but has each structure converged again in HSE06. At each charge DFT relaxed starting structures about the site. Where a first round of those gave a form of the wanted sort, with an even number of electrons, a learned potential proposed more. The lowest form of that sort was taken, which needn't be the lowest in the cell. Where hops were searched, it then settled, step by step, into any lower minimum that it reaches with its charge kept, either over less than 0.2 eV or, if that minimum is no hop away, by a way no higher than its lowest hop. The film wasn't annealed about it. At +1 it's the ion Cl⁻ at the chosen O's site, or within 2.5 Å of it. At −1, r²SCAN searched for a form that traps two further electrons on metals, of which one lies within 4.2 Å of that site or of the ion. Where there is none, or the level (+1/−1) lies over the conduction edge, it's a shallow donor as far as this search shows, and any such trap is at most metastable. Its starts had the ion at or beside its site, so that form and level are for an ion that has had no time to diffuse away. Parting into a neutral vacancy and a distant ion is often lower, and is estimated apart, where both were calculated. That adds the vacancy's formation energy to that of the added ion that is its cell's lowest in r²SCAN, with no interaction or barrier. Charge 0 wasn't searched, since all three traps of one electron that we tested gave it to the band in a larger cell. A formation energy has the Fermi level at the same method's conduction edge, counts Cl from ½Cl₂ and O from ½O₂ at rest, and has Kumagai and Oba's correction for a charge's images. A level (q/q′) is the Fermi level at which those charges' lowest forms tie. Unless they say otherwise, levels are counted from the same method's conduction edge in the perfect cell, with its atoms at rest, so a positive one is in the band. The valence edge is that cell's highest filled level, and a level under it means that the holes would rather be in the band. Two charges' forms may lie at different places, and what is calculated from both then includes the energy of that move. A site that has no such form, as one that traps nothing, has no value. At 30 sites of ten such defects in three compositions, r²SCAN's search was repeated with up to twice the starts and other random shakes. Of their 55 forms, 51 kept their energy within 0.05 eV. The other four differed by 0.3 to 0.5 eV (20 to 35% of r²SCAN's mean gap), two each way, so a search can miss a lower form. The two that fell were among the five traps beside F or Cl, so the level (+1/−1) may well be too high, there by 0.15 eV. In cells four times as large, relaxed again in r²SCAN at the lower cutoff and with no new search, 55 formation energies moved by 0.13 eV, and 39 levels by 0.12 (root mean squares; both about 9% of that gap). Those of charged added O, of two holes and of two trapped electrons moved by up to 0.5. At the same structures, 16 r²SCAN levels differed in VASP by 0.04 eV, and 47 formation energies by 0.08 (root mean squares; 3 and 6% of that gap). At 15 sites this defect's formation energy at +1 was higher there, by 0.13 eV (9%) on average, for a reason that we haven't traced. From each method's conduction edge, 27 two-electron levels of added O, and of N, F or Cl in an O's place, lay on average 0.60 eV higher in r²SCAN than in the RPA with G₀W₀'s edge, and 0.42 higher in HSE06 (20 and 14% of G₀W₀'s gap). DD-PBE0's and HISS's differed from the RPA's by 2 and 4% of it (root mean squares). No energy or level of this defect in an amorphous film was compared with a measurement, so those and their trends with composition are unchecked. In crystals, the enthalpies of making ZnCl₂, GaCl₃ and InCl₃ from their metals' oxides and Cl₂, with O₂ given off, were compared with measured ones, at 298 K and with r²SCAN's harmonic modes. HSE06's were 0.06 eV off for each Cl (a root mean square; 25% of these small enthalpies), within our bar of 0.2 eV, r²SCAN's 28%, DD-PBE0's 24% and HISS's 9%. HSE06's changes between metals were off by 12% of the measured changes, within our bar of 50%. None has dispersion, which would lower these open crystals, so errors may cancel there. HSE06's gap of amorphous InGaZnO₄ is 21% under measured ones, and DD-PBE0's and HISS's are 8 to 9% over."], "members": [{"member": "cell 1, site 163 (In2Zn)", "note": "r²SCAN found no trap at it."}, {"member": "cell 2, site 94 (In3Zn)", "note": "r²SCAN found no trap at it."}, {"member": "cell 3, site 164 (In3Ga)", "note": "One of its forms is shallow in r²SCAN.", "HSE06": 0.93, "DD-PBE0": 0.61, "HISS": 0.56, "HSE06, relaxed": 0.88}, {"member": "cell 4, site 110 (In3Zn)", "note": "r²SCAN found no trap at it."}, {"member": "cell 5, site 83 (InGaZn)", "note": "One of its forms is shallow in r²SCAN.", "HSE06": 1.0, "DD-PBE0": 0.69, "HISS": 0.76}, {"member": "cell 6, site 143 (In2Zn2)", "note": "A form of it settled lower while its hops were searched. One of its forms is shallow in r²SCAN.", "HSE06": 1.26, "DD-PBE0": 0.95, "HISS": 1.07, "HSE06, relaxed": 1.22}]}, {"quantity": "the barrier of the lowest hop found at charge +1 (Cl moves to another place), in eV", "methods_and_checks": ["Plane-wave PAW DFT in our DFT code, in periodic amorphous cells of about 72 metal atoms that a learned potential quenched and r²SCAN relaxed. r²SCAN found the structures, and the hybrids are single points there. DD-PBE0 has 1/ε∞ of exact exchange, and HISS is a double range-separated hybrid. Each site is an O that was chosen at random, apart from its cell's others. \"HSE06, relaxed\" is no single point, but has each structure converged again in HSE06. At each charge DFT relaxed starting structures about the site. Where a first round of those gave a form of the wanted sort, with an even number of electrons, a learned potential proposed more. The lowest form of that sort was taken, which needn't be the lowest in the cell. Where hops were searched, it then settled, step by step, into any lower minimum that it reaches with its charge kept, either over less than 0.2 eV or, if that minimum is no hop away, by a way no higher than its lowest hop. The film wasn't annealed about it. At +1 it's the ion Cl⁻ at the chosen O's site, or within 2.5 Å of it. At −1, r²SCAN searched for a form that traps two further electrons on metals, of which one lies within 4.2 Å of that site or of the ion. Where there is none, or the level (+1/−1) lies over the conduction edge, it's a shallow donor as far as this search shows, and any such trap is at most metastable. Its starts had the ion at or beside its site, so that form and level are for an ion that has had no time to diffuse away. Parting into a neutral vacancy and a distant ion is often lower, and is estimated apart, where both were calculated. That adds the vacancy's formation energy to that of the added ion that is its cell's lowest in r²SCAN, with no interaction or barrier. Charge 0 wasn't searched, since all three traps of one electron that we tested gave it to the band in a larger cell. A hop moves the defect by over 1.5 Å, or changes which anions are bonded to each other. It keeps its charge all the way, and in r²SCAN has a barrier back of at least 0.15 eV. Ways on which the charge leaves for a band weren't aimed at, and don't count. A move of under 2.5 Å counts only if the ion both loses a metal and gains one. Changing places with an O was hardly searched. A hop may only cross the void that it's in, and leaving that can take several times as much, so the lowest doesn't show how mobile it is. Its hops were aimed at places between the film's atoms. Most leave its own site vacant, though an O may move in. Those by way of a second vacancy, which may be far lower, weren't searched. A hop's barrier is r²SCAN's highest saddle over the start, with no zero-point energy or correction for images. Where it has several, those within 0.1 eV of that one were tested too, and some lower ones, as where its prefactor is large. Its rate adds the waiting time over any of them that lengthens the wait by a quarter or more in some method. An untested one may still be the slowest. A rate is along that one way, and counts no time in any minimum but the start. A hop's end may fall further. A single hop may be undone, so these aren't the activation energies of diffusion. A hop is a site's lowest of its sort in r²SCAN, even where the defect would sooner ionise. A site has no value where none of that sort was converged, and may have none where its search suggests a lower one, so those that have one needn't be typical. Nor has it one in a method in which the hop is shallow, with a filled level at its start or a counted saddle over the conduction edge or within 0.3 eV of it. Of a site's hops that end with the same sort of bonds among anions, only the lowest counts, and none does where a lower way was left unjoined. At 14 sites of seven such defects in two compositions, r²SCAN's search was repeated with about twice the starts and paths. Two, of F and Cl in an O's place, found lower starts and hadn't ended. Of the others' 14 lowest barriers, eight stayed within 0.05 eV, and six fell, by 3 to 23%, so a lower hop is often missed. Converged again in cells four times as large, in r²SCAN at the lower cutoff, 13 barriers moved by 0.06 eV (root mean square; 4% of their mean), and one of them by about 20%. Another, which moves 26 atoms, didn't converge there. At the same structures, 94 r²SCAN barriers, none of them O₂'s, differed in VASP by 0.05 eV (root mean square; 4% of their mean), and the oxide ion's by 9%. Against the RPA at the same structures, 131 barriers of F, Cl, N₂ and the oxide ion differed by 8% in r²SCAN, 4% in HSE06, 5% in DD-PBE0 and 14% in HISS (root mean squares, over their mean of 1.3 eV). These defects' prefactors weren't tested, and nor was the harmonic approximation. We know of no measured barrier or rate that is surely this defect's, so these values are unchecked."], "members": [{"member": "cell 1, site 163 (In2Zn)", "note": "Its own metals are In3Zn2. It starts from a lower form than the first search's, into which it settled.", "HSE06": 1.06, "DD-PBE0": 1.06, "HSE06, relaxed": 1.07}, {"member": "cell 2, site 94 (In3Zn)", "note": "Its own metals are In2Zn.", "r²SCAN": 1.24, "HSE06": 1.2, "DD-PBE0": 1.2, "HISS": 1.11, "HSE06, relaxed": 1.2}, {"member": "cell 3, site 164 (In3Ga)", "r²SCAN": 0.39, "HSE06": 0.32, "DD-PBE0": 0.32, "HISS": 0.19, "HSE06, relaxed": 0.33}, {"member": "cell 4, site 110 (In3Zn)", "note": "It starts from a lower form than the first search's, into which it settled.", "r²SCAN": 2.16, "HSE06": 2.41, "DD-PBE0": 2.42, "HISS": 2.76, "HSE06, relaxed": 2.41}, {"member": "cell 5, site 83 (InGaZn)", "r²SCAN": 0.87, "HSE06": 0.9, "DD-PBE0": 0.91, "HISS": 0.96, "HSE06, relaxed": 0.97}, {"member": "cell 6, site 143 (In2Zn2)", "note": "Its own metals are In2Zn. It starts from a lower form than the first search's, into which it settled.", "r²SCAN": 1.75, "HSE06": 1.66, "DD-PBE0": 1.66, "HISS": 1.51, "HSE06, relaxed": 1.64}]}, {"quantity": "the formation energy at charge −1, in eV", "methods_and_checks": ["Plane-wave PAW DFT in our DFT code, in periodic amorphous cells of about 72 metal atoms that a learned potential quenched and r²SCAN relaxed. r²SCAN found the structures, and the hybrids are single points there. DD-PBE0 has 1/ε∞ of exact exchange, and HISS is a double range-separated hybrid. Each site is an O that was chosen at random, apart from its cell's others. \"HSE06, relaxed\" is no single point, but has each structure converged again in HSE06. At each charge DFT relaxed starting structures about the site. Where a first round of those gave a form of the wanted sort, with an even number of electrons, a learned potential proposed more. The lowest form of that sort was taken, which needn't be the lowest in the cell. Where hops were searched, it then settled, step by step, into any lower minimum that it reaches with its charge kept, either over less than 0.2 eV or, if that minimum is no hop away, by a way no higher than its lowest hop. The film wasn't annealed about it. At +1 it's the ion Cl⁻ at the chosen O's site, or within 2.5 Å of it. At −1, r²SCAN searched for a form that traps two further electrons on metals, of which one lies within 4.2 Å of that site or of the ion. Where there is none, or the level (+1/−1) lies over the conduction edge, it's a shallow donor as far as this search shows, and any such trap is at most metastable. Its starts had the ion at or beside its site, so that form and level are for an ion that has had no time to diffuse away. Parting into a neutral vacancy and a distant ion is often lower, and is estimated apart, where both were calculated. That adds the vacancy's formation energy to that of the added ion that is its cell's lowest in r²SCAN, with no interaction or barrier. Charge 0 wasn't searched, since all three traps of one electron that we tested gave it to the band in a larger cell. A formation energy has the Fermi level at the same method's conduction edge, counts Cl from ½Cl₂ and O from ½O₂ at rest, and has Kumagai and Oba's correction for a charge's images. A level (q/q′) is the Fermi level at which those charges' lowest forms tie. Unless they say otherwise, levels are counted from the same method's conduction edge in the perfect cell, with its atoms at rest, so a positive one is in the band. The valence edge is that cell's highest filled level, and a level under it means that the holes would rather be in the band. Two charges' forms may lie at different places, and what is calculated from both then includes the energy of that move. A site that has no such form, as one that traps nothing, has no value. At 30 sites of ten such defects in three compositions, r²SCAN's search was repeated with up to twice the starts and other random shakes. Of their 55 forms, 51 kept their energy within 0.05 eV. The other four differed by 0.3 to 0.5 eV (20 to 35% of r²SCAN's mean gap), two each way, so a search can miss a lower form. The two that fell were among the five traps beside F or Cl, so the level (+1/−1) may well be too high, there by 0.15 eV. In cells four times as large, relaxed again in r²SCAN at the lower cutoff and with no new search, 55 formation energies moved by 0.13 eV, and 39 levels by 0.12 (root mean squares; both about 9% of that gap). Those of charged added O, of two holes and of two trapped electrons moved by up to 0.5. At the same structures, 16 r²SCAN levels differed in VASP by 0.04 eV, and 47 formation energies by 0.08 (root mean squares; 3 and 6% of that gap). At 15 sites this defect's formation energy at +1 was higher there, by 0.13 eV (9%) on average, for a reason that we haven't traced. From each method's conduction edge, 27 two-electron levels of added O, and of N, F or Cl in an O's place, lay on average 0.60 eV higher in r²SCAN than in the RPA with G₀W₀'s edge, and 0.42 higher in HSE06 (20 and 14% of G₀W₀'s gap). DD-PBE0's and HISS's differed from the RPA's by 2 and 4% of it (root mean squares). No energy or level of this defect in an amorphous film was compared with a measurement, so those and their trends with composition are unchecked. In crystals, the enthalpies of making ZnCl₂, GaCl₃ and InCl₃ from their metals' oxides and Cl₂, with O₂ given off, were compared with measured ones, at 298 K and with r²SCAN's harmonic modes. HSE06's were 0.06 eV off for each Cl (a root mean square; 25% of these small enthalpies), within our bar of 0.2 eV, r²SCAN's 28%, DD-PBE0's 24% and HISS's 9%. HSE06's changes between metals were off by 12% of the measured changes, within our bar of 50%. None has dispersion, which would lower these open crystals, so errors may cancel there. HSE06's gap of amorphous InGaZnO₄ is 21% under measured ones, and DD-PBE0's and HISS's are 8 to 9% over."], "members": [{"member": "cell 3, site 164 (In3Ga)", "note": "Its own metals are In3. One of its forms is shallow in r²SCAN.", "HSE06": 4.53, "DD-PBE0": 4.2, "HISS": 4.32, "HSE06, relaxed": 4.49}, {"member": "cell 5, site 83 (InGaZn)", "note": "One of its forms is shallow in r²SCAN.", "HSE06": 3.95, "DD-PBE0": 3.63, "HISS": 3.96}, {"member": "cell 6, site 143 (In2Zn2)", "note": "Its own metals are In2Zn. One of its forms is shallow in r²SCAN.", "HSE06": 3.6, "DD-PBE0": 3.29, "HISS": 3.59, "HSE06, relaxed": 3.56}]}]}